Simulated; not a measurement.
{"formula": "RaCo2(PO4)2·H2O", "space_group": "C2", "property": "band gap", "method": {"name": "HSE06, without phonons or spin–orbit coupling, but for the values that name the coupling", "program": "dft", "known_error": "In our tests on 44 magnetic insulators of 3d metals, HSE06 missed the measured gap, mostly an edge of absorption, by 0.7 eV on average, and was usually too wide."}, "notes": ["Whether the gap is direct is judged in the zone of the magnetic cell, which is twice as large as the crystal's primitive cell and folds its bands.", "Excitations within a partly filled d shell can absorb light far below this gap.", "That is with the moments along c, and is only an estimate, since a magnet's band edges may be other states in the two methods.", "The remaining notes are on the crystal's structure and ground state.", "Nearly all the compounds of Ra from which the hull is built are copies of like elements' compounds, so a missing competing phase is likelier than usual.", "r²SCAN+U can choose the wrong magnetic order, or give one to a crystal that really has none."], "values": {"band_gap_eV": 4.97, "gap_type": "indirect, but nearly direct", "least_direct_gap_eV": 4.99, "band_gap_with_spin_orbit_eV": 4.96, "sizes_of_the_largest_moments_within_atomic_spheres_μB": {"Co": 2.61}}, "structure": {"cell": {"a": 9.303, "b": 4.92, "c": 8.474, "beta": 91.71}, "sites": [["Ra", "2a", 0, 0, 0], ["Co", "4c", 0.1685, 0.4391, 0.6445], ["H", "4c", 0.0587, 0.0538, 0.435], ["P", "4c", 0.1538, 0.507, 0.2659], ["O", "2b", 0, 0.1696, 0.5], ["O", "4c", 0.0061, 0.5503, 0.7843], ["O", "4c", 0.1827, 0.2009, 0.2598], ["O", "4c", 0.1824, 0.6331, 0.433], ["O", "4c", 0.2486, 0.1698, 0.8419]], "relaxed_in": "r²SCAN+U (U = 2.3 eV on Co)", "starting_structure": "a guess, made by putting other elements into another crystal's structure, with its cell estimated from like compounds, by learned potentials and a fit to DFT's volumes"}, "ground_state": {"method": "r²SCAN+U", "program": "dft", "energy_above_hull_meV_per_atom": 9, "band_gap_eV": 3.82, "band_gap_with_spin_orbit_eV": 3.81, "magnetic_order": "antiferromagnetic"}, "notes_on_the_results": {"notes": ["The gap with spin–orbit coupling is HSE06's, less the 0.01 eV that the coupling takes from the gap in r²SCAN+U on this structure."]}, "run_times": {"this_property": ["HSE06 single point with band energies (32 atoms, 15 k-points, bands at 3 k-points, spin-polarised): 49 s on 32 vCPUs (Intel Xeon)."]}}